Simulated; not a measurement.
{"formula": "LiSn2As2", "space_group": "R-3m", "property": "relaxed structure and ground state", "method": {"name": "SCAN", "program": "VASP 6.6.1", "in_general": "The crystal is relaxed with density functional theory in VASP, a plane-wave PAW code, using SCAN, a meta-GGA functional, with spin. DFT starts from a learned potential's guess (PET-MAD or PET-OMat) where that lies near the starting structure, and from the starting structure too where the guess goes far. A few collinear magnetic orders are tried wherever a moment survives, and the relaxation keeps the starting symmetry unless such an order lowers it. All this is at 0 K, for perfectly ordered crystals, without zero-point energy, spin–orbit coupling, a Hubbard U or long-range dispersion forces. VASP gives the energies, forces and stresses, and our own optimiser moves the atoms and the cell, with the stress corrected for the finite cutoff.", "caveats": ["The real crystal has Sn in place of some of this Li. This is the ideal LiSn₂As₂."]}, "structure": {"cell": {"a": 3.997, "c": 25.628}, "sites": [["Li", "3a", 0, 0, 0], ["Sn", "6c", 0, 0, 0.2144], ["As", "6c", 0, 0, 0.3983]], "relaxed_in": "SCAN", "starting_structure": "a calculated one, made by putting other elements into a structure from the Materials Project or the Crystallography Open Database and relaxing it with the learned potential PET-OMat", "before_relaxation": {"space_group": "R-3m", "cell": {"a": 4.015, "c": 26.041}, "sites": [["Li", "3a", 0, 0, 0], ["Sn", "6c", 0, 0, 0.2144], ["As", "6c", 0, 0, 0.3977]]}}, "values": {"volume_Å3_per_atom": 23.64, "density_g_per_cm3": 5.54, "formation_energy_eV_per_atom": -0.268, "band_gap_eV": 0.0, "magnetic_order": "none"}, "notes_on_the_results": {"notes": ["Relaxed LiSn₂As₂: space group R-3m, 5 atoms in the primitive cell, 23.64 Å³ per atom, 5.54 g/cm³", "Neighbours: Li has 6 As at 2.85 Å [LiAs₆ octahedron]. Sn has 3 As at 2.69 Å and 3 Sn at 3.36 Å. As has 3 Sn at 2.69 Å and 3 Li at 2.85 Å. The shortest Li–Sn distance is 3.82 Å and Li–Li 4.00 Å.", "The strongest bonds, judged by their lengths, form layers, and the shortest contact between those is Sn–Sn at 3.36 Å.", "Formation energy: −0.268 eV per atom, from bcc Li (space group Im-3m), grey Sn (space group Fd-3m) and grey As (space group R-3m).", "Magnetism: no moments survive from a start with parallel spins.", "Band gap (SCAN): none, so it is a metal. The density of states at the Fermi level, averaged over about 0.1 eV, is 0.31 per eV per atom."]}, "run_times": {"this_calculation": ["The learned potential PET-MAD, first guess at the structure, which DFT may not use (5 atoms): 10 s on 4 vCPUs (Intel Xeon).", "VASP, SCAN single point (5 atoms, 49 k-points, spin-polarised, light settings): 8.4 min on 4 vCPUs (AMD EPYC).", "The learned potential PET-OMat, finite-difference Hessian to precondition DFT's relaxation, 2 runs (5 atoms): 13 to 15 s each on 4 vCPUs (AMD EPYC).", "VASP, SCAN relaxation, 2 runs (5 atoms): 11 min (400 k-points, 4 steps) and 20 min (242 k-points, 5 steps) on 16 vCPUs (AMD EPYC).", "VASP, SCAN single point with band energies (5 atoms, 400 k-points, bands at 104 k-points): 3.1 min on 16 vCPUs (AMD EPYC).", "Together these used 9.9 vCPU-hours."]}}